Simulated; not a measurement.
{"formula": "BaSrIn2", "space_group": "P4/mmm", "property": "Bader charges", "method": {"name": "r²SCAN, with Bader's analysis of the density", "program": "our DFT code", "known_error": "In our tests on over 100 crystals, our DFT code's and VASP's mean charges of an element differed by 0.01 e in the median, and by about 0.3 e at most, in perchlorates, where our DFT code's match a calculation with all the electrons."}, "notes": ["A Bader charge is not an oxidation state: in a salt it's usually smaller, and in an alloy it also counts how the atoms share the space.", "Our own script averages the atoms' charges, and gives any maximum of the density on a bond between two like atoms of a non-metal or metalloid to those atoms.", "Electrons between the atoms, as in an electride, count as an atom's unless the density has a maximum there."], "caution": "The crystal's structure or ground state is in some doubt; see the notes after the results.", "structure": {"cell": {"a": 4.179, "c": 8.251}, "sites": [["Ba", "1a", 0, 0, 0], ["Sr", "1b", 0, 0, 0.5], ["In", "2h", 0.5, 0.5, 0.2813]], "relaxed_in": "r²SCAN", "starting_structure": "a calculated one from the Alexandria database"}, "values": {"mean_charges_e": {"Ba": 1.13, "Sr": 1.28, "In": -1.2}, "mean_basin_volumes_Å3": {"Ba": 31.8, "Sr": 21.6, "In": 45.4}}, "ground_state": {"method": "r²SCAN", "program": "our DFT code", "energy_above_hull_meV_per_atom": 29, "magnetic_order": "none"}, "notes_on_the_results": {"notes": ["The remaining notes are on the crystal's structure and ground state.", "Learned potentials relaxed some other structures of this formula and put them higher, and DFT didn't calculate them, so one may still be lower."]}, "run_times": {"this_property": ["Our DFT code, r²SCAN single point with Bader charges (4 atoms, 1,440 k-points): 13 s on 4 vCPUs (AMD EPYC)."]}}